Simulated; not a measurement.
{"formula": "EuBS3O12", "space_group": "C2/c", "property": "magnetic ordering temperature, exchange couplings and magnons", "method": {"name": "r²SCAN+U (U = 5.4 eV on Eu) linear response, with a classical Monte Carlo", "program": "The DFT code and UppASD 6.0.2", "known_error": "Our tests had too few crystals with such spins to give its error."}, "notes": ["These values belong to the calculated collinear order, which may well not be the real one, and another order would have others.", "The spins are turned slightly, with all the electrons free to relax, and the energy is mapped on E = −Σ J e·e over pairs of unit vectors, so a positive J favours parallel spins.", "The response is on a k-mesh of 30 points, with 692 empty bands and a smearing of 0.05 eV.", "The Curie–Weiss temperature is much rougher than an ordering temperature, and can have the wrong sign where couplings compete.", "With the same couplings, quantum spins S would have mean-field and Curie–Weiss temperatures (S + 1)/S times as large as these classical ones.", "The model leaves out the spins' dipolar energy, which matters where they order at a few kelvin.", "With a U the couplings and magnons may still be too strong. Classical spins order too low, which can hide that in the temperature.", "The remaining notes are on the crystal's structure and ground state.", "r²SCAN puts Eu's filled 4f levels too high, which narrows the gap of a compound of divalent Eu or closes it, and its volume can be 5% too small. It also binds trivalent Eu too weakly, by about 0.6 eV for each Eu atom beyond its usual error, in our test against measurement.", "Beside the open 4f shell of trivalent Ce, Eu or Yb, the gap in r²SCAN usually opens at the 4f levels, and was 4 to 8 times too narrow in our tests on five oxides.", "r²SCAN can choose the wrong magnetic order, or give one to a crystal that really has none."], "caution": "Some of these results are doubtful; see the notes after them.", "structure": {"cell": {"a": 13.626, "b": 11.512, "c": 11.149, "beta": 93.5}, "sites": [["Eu", "8f", 0.1871, 0.0493, 0.1559], ["B", "8f", -0.0006, 0.3302, 0.9716], ["S", "8f", 0.0775, 0.1506, 0.4194], ["S", "8f", 0.1275, 0.4862, 0.0769], ["S", "8f", 0.1375, 0.2017, 0.8623], ["O", "8f", 0.0213, 0.1208, 0.1261], ["O", "8f", 0.0338, 0.2489, 0.8836], ["O", "8f", 0.0417, 0.4316, 0.5961], ["O", "8f", 0.0776, 0.2778, 0.4624], ["O", "8f", 0.0795, 0.3673, 0.0604], ["O", "8f", 0.111, 0.0795, 0.5215], ["O", "8f", 0.1202, 0.1089, 0.7753], ["O", "8f", 0.1493, 0.1512, 0.328], ["O", "8f", 0.1766, 0.4821, 0.4708], ["O", "8f", 0.1812, 0.16, 0.9769], ["O", "8f", 0.186, 0.4796, 0.1881], ["O", "8f", 0.1938, 0.2973, 0.8152]], "relaxed_in": "r²SCAN", "starting_structure": "a measured one from the Crystallography Open Database"}, "values": {"curie_temperature_K": null}, "ground_state": {"method": "r²SCAN", "program": "dft", "energy_above_hull_meV_per_atom": 0, "magnetic_order": "ferromagnetic", "kind_of_order_is_decided_in_this_method": false}, "notes_on_the_results": {"notes": ["None of the figures below is given as a value, since its Eu has the moment of the trivalent ion, whose real orbital moment cancels its spin, so that the real crystal may lack the model's spins on Eu.", "In this calculation it is an insulator. Its spins are Eu 6.00 μB, with what they induce around them.", "The chief couplings in meV, each with the first atom's number of such neighbours: Eu–Eu +0.02 (1 at 5.63 Å), +0.01 (2 at 5.69 Å), +0.01 (2 at 6.10 Å).", "All of one atom's couplings add up to: Eu +0.07 meV. The model fades them out between 7 and 14 Å, and each sum is of the faded ones, though the chief couplings are given whole.", "In the model this order is stable against every small turn, so no spiral, canting or other order lies lower.", "In a classical Monte Carlo (UppASD) it orders at 0.16 K, against 0.26 K in mean field. The Curie–Weiss temperature is +0.26 K for these classical spins.", "Magnons, by UppASD's linear spin-wave theory without anisotropy: their band is 0.04 meV wide, and the stiffness D of ħω = Dq² is 0.09 meV Å², the geometric mean of three principal values that run from 0.05 to 0.22. That is an exchange stiffness A of 0.00 pJ/m.", "In our tests this response put near neighbours' couplings up to about 4 meV too far in favour of the order that it started from. With couplings as weak as these, that can decide whether the order is stable, and raise its temperature and its magnons' energies and speeds.", "The remaining notes are on the crystal's structure and ground state.", "Its Eu has a moment of about 6 μB, which marks it as trivalent, or nearly so. The real trivalent ion has no moment in its ground state, since its orbital moment, which is left out here, cancels its spin. r²SCAN also puts its one empty majority-spin 4f level at or just above the Fermi level, which closes any real gap or makes it far too narrow.", "The magnetic order is undecided, since the lowest states are too close to rank with confidence."]}, "run_times": {"this_property": ["r²SCAN+U single point (68 atoms, 18 k-points, spin-polarised, light settings): 26 s on 16 vCPUs (AMD EPYC).", "r²SCAN+U single point with exchange couplings (68 atoms, 30 k-points, spin-polarised): 22 min on 32 vCPUs (Intel Xeon).", "UppASD, classical Heisenberg Monte Carlo temperature scan with the model's ground state and spin waves (4 spins and 102 couplings per cell, supercells of some thousands of spins): 18 s on 16 vCPUs (Intel Xeon).", "Together these used 12 vCPU-hours."]}}